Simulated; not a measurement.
{"formula": "Co7Sn8", "space_group": "P2/m", "property": "Mössbauer parameters", "of": {"nucleus": "119Sn"}, "method": {"name": "r²SCAN", "program": "dft", "known_error": "In our tests its isomer shifts missed 27 measured ones by 0.12 mm/s on average, and its splittings were typically a quarter off, and too large for tin(II)."}, "notes": ["The parameters are for atoms at rest. Velocities are for the γ ray of 23.87 keV. The splitting has the sign of eQVzz, for the excited level's tabulated quadrupole moment Q of −132 mb (Stone, IAEA, INDC(NDS)-0833, 2021). A site's number counts its element's sites in the structure's order.", "The hyperfine field rests on the calculated magnetic order, leaves out its orbital and dipolar parts, and isn't given as a value. At Sb in Pd₂MnSb it was 15% too large (Phys. Rev. C 13, OSTI 7362589).", "The isomer shift is against CaSnO₃ or SnO₂, from the density at the nucleus by a straight line that is fitted to the measured shifts of 27 sites. How well it ranks similar crystals hasn't been tested.", "Spin–orbit coupling is left out, which can move the gradients at and beside Sn. In our tests it moved some heavy elements' by next to nothing, and Bi's in Bi₂Se₃ by over half.", "The gradients are those of the magnetic state, whose order, uneven filling of the orbitals or slight distortion can give a site a gradient or an asymmetry that the structure's symmetry forbids.", "The remaining notes are on the crystal's structure and ground state.", "r²SCAN puts the magnetic metals Cr, Fe and Co too low in energy beside many of their compounds, so one that has been made can seem unstable, most of all where that element is among its competing phases. r²SCAN puts grey tin, the reference for Sn, about 0.1 eV per atom too far below white tin, the metal (against the real difference in Mehl et al., arXiv:2010.07168). So a metal's formation energy can be about 0.1 eV too high for each Sn atom, as our fit to measured intermetallics also finds, with a wide scatter. That changes its energy above the hull only where elemental Sn is a competing phase.", "r²SCAN can give a metal moments that are too large, or that the real one lacks, and can choose the wrong order."], "caution": "The crystal's structure or ground state is in some doubt; see the notes after the results.", "structure": {"cell": {"a": 5.259, "b": 4.013, "c": 12.394, "beta": 100.49}, "sites": [["Co", "1a", 0, 0, 0], ["Co", "1d", 0.5, 0, 0], ["Co", "1f", 0, 0.5, 0.5], ["Co", "2m", 0.3432, 0, 0.2182], ["Co", "2n", 0.134, 0.5, 0.2862], ["Sn", "2m", 0.1669, 0, 0.8208], ["Sn", "2m", 0.2355, 0, 0.4341], ["Sn", "2n", 0.2774, 0.5, 0.073], ["Sn", "2n", 0.349, 0.5, 0.6671]], "relaxed_in": "r²SCAN", "starting_structure": "a guess, made by putting other elements into another crystal's structure, and relaxing or resizing it with learned potentials"}, "values": {"sites": {"Sn1": {"isomer_shift_mm_per_s": 1.73, "quadrupole_splitting_mm_per_s": -1.23, "Vzz_1e21_V_per_m2": 14.4, "asymmetry": 0.38, "Vzz_axis": "along b", "contact_hyperfine_field_T": null}, "Sn2": {"isomer_shift_mm_per_s": 1.95, "quadrupole_splitting_mm_per_s": 1.05, "Vzz_1e21_V_per_m2": -12.4, "asymmetry": 0.35, "Vzz_axis": "along b", "contact_hyperfine_field_T": null}, "Sn3": {"isomer_shift_mm_per_s": 1.69, "quadrupole_splitting_mm_per_s": 1.57, "Vzz_1e21_V_per_m2": -18.9, "asymmetry": 0.09, "Vzz_axis": "along b", "contact_hyperfine_field_T": null}, "Sn4": {"isomer_shift_mm_per_s": 1.98, "quadrupole_splitting_mm_per_s": 1.53, "Vzz_1e21_V_per_m2": -18.0, "asymmetry": 0.36, "Vzz_axis": "at 19° to its shortest bond (to Co)", "contact_hyperfine_field_T": null}}, "mean_isomer_shift_mm_per_s": 1.84}, "ground_state": {"method": "r²SCAN", "program": "dft", "energy_above_hull_meV_per_atom": 80, "magnetic_order": "ferromagnetic", "kind_of_order_is_decided_in_this_method": false}, "notes_on_the_results": {"notes": ["At Sn1 the calculation gives a contact hyperfine field of +10.9 T, counted as positive along the crystal's net spin moment.", "At Sn2 the calculation gives a contact hyperfine field of +6.2 T, counted as positive along the crystal's net spin moment.", "At Sn3 the calculation gives a contact hyperfine field of +0.3 T, counted as positive along the crystal's net spin moment.", "At Sn4 the calculation gives a contact hyperfine field of +14.3 T, counted as positive along the crystal's net spin moment.", "By Löwdin's projections, Sn1's valence shell holds 1.45 s and 2.83 p electrons, of which the p orbital along the axis of Vzz holds 0.85 electrons, and the two across it 0.99 each on average; Sn3's valence shell holds 1.45 s and 2.85 p electrons, of which the p orbital along the axis of Vzz holds 1.08 electrons, and the two across it 0.88 each on average; Sn4's valence shell holds 1.49 s and 2.72 p electrons, of which the p orbital along the axis of Vzz holds 1.05 electrons, and the two across it 0.83 each on average. These counts move charge from anions to cations, so they compare only between sites with like neighbours, and to about 0.03 electron. In our tests such counts followed large changes of a gradient, but not always those of about 10%. In a few test crystals an s electron was worth about +3.6 mm/s of shift, and a p electron −0.4.", "The remaining notes are on the crystal's structure and ground state.", "The magnetic order is undecided, since the lowest states are too close to rank with confidence."]}, "run_times": {"this_property": ["r²SCAN single point with electric field gradients, 2 runs (15 atoms, spin-polarised): 1.9 min (360 k-points) and 3.8 min (792 k-points) on 16 vCPUs (AMD EPYC).", "r²SCAN single point (15 atoms, 384 k-points, spin-polarised): 1.7 min on 16 vCPUs (AMD EPYC).", "Together these used 2.0 vCPU-hours."]}}